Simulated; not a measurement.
{"material": "CuAu(101) on ScN(001) (rock salt structure)", "family": "metal films on covalent crystals", "design": {"metal": "CuAu(101)", "substrate": "ScN(001)"}, "interface": "CuAu(101) on ScN(001) (rock salt structure)", "metal_structure": "L1₀", "model": "A clean film on a clean face, at 0 K. It is strained to a common cell with at least six of its atoms to a layer, and never to a smaller one or a multiple of that, even where the two lattices match, so it usually meets the face at many different sites. The work of adhesion is the work to part them, or twice the metal's surface energy if that is less. The contact angle follows from it by the Young–Dupré equation.", "method": "r²SCAN+rVV10 with PAW at 450 eV, in the DFT code. The learned potential PET-MAD searched for the face's reconstruction and the film's placing, and DFT relaxed the lowest that it found, with the ceramic's lower half held and the film's outer layers rigid. There is no dipole correction. Each material's crystal and surface energy, and an insulator's band edges, were calculated once beforehand, and aren't among this design's timed runs.", "check_against_measurements": {"summary": "This method failed its check. The work of adhesion was compared with published wetting, mostly read at second hand. Nearly all is of liquid drops, whose works were divided by 0.78, the median ratio of the liquids' measured tensions to the calculated surface energies. On 27 pairs, changes were 0.65 J/m² off, where 0.45 was allowed and predicting none gives 0.61, and the values were 0.7 J/m² too high on average, perhaps because the measured faces were oxidised. Changes of metal on one crystal were 0.44 off, against 0.70, and changes of crystal 0.92, against 0.36. The angle was not scored, and the height and the barrier are unchecked. Only six of the listed crystals were compared, and no film of Sb, Bi or a compound.", "properties": {}}, "warnings": ["A barrier below about 1 eV may be no barrier at all, since r²SCAN's Fermi level stops near its own conduction edge, which lies up to 0.8 eV below HSE06's.", "The film is perfectly ordered, and none of its elements is let gather at a face. Its contact angle is only formal."], "caution": "Some of these results are doubtful; see the notes after them.", "work_of_adhesion_J_per_m2": 1.56, "work_to_part_J_per_m2": 1.56, "work_to_part_before_sides_relax_J_per_m2": 2.12, "work_to_part_by_PET_MAD_J_per_m2": 1.09, "given_back_as_sides_relax_J_per_m2": {"film": 0.52, "ceramic": 0.04}, "contact_angle_degrees": 84, "metal_surface_energy_J_per_m2": 1.41, "ceramic_surface_energy_mean_of_both_faces_J_per_m2": 1.58, "first_layer_above_highest_ceramic_atom_angstrom": 2.43, "first_layer_to_nearest_ceramic_atom": {"Au–Sc": {"least_angstrom": 2.9, "mean_angstrom": 2.98, "film_atoms": 3, "film_atoms_near_the_least": 3, "near_means_within_angstrom": 0.35}, "Au–N": {"least_angstrom": 2.26, "mean_angstrom": 2.91, "film_atoms": 3, "film_atoms_near_the_least": 1, "near_means_within_angstrom": 0.35}, "Cu–Sc": {"least_angstrom": 2.82, "mean_angstrom": 2.85, "film_atoms": 3, "film_atoms_near_the_least": 3, "near_means_within_angstrom": 0.35}, "Cu–N": {"least_angstrom": 2.02, "mean_angstrom": 2.55, "film_atoms": 3, "film_atoms_near_the_least": 2, "near_means_within_angstrom": 0.35}}, "in_the_top_angstrom_of_a_cell_of_the_bare_face": "1 N and 1 Sc", "area_angstrom2": 40.3, "film_principal_strains": [0.0518, -0.0104], "angle_as_laid_between_film_shortest_in_plane_bond_and_face_shortest_repeat_degrees": 11.3, "k_mesh": [6, 3, 1], "electron_barrier_with_HSE06_edges_eV": -0.1, "ceramic_HSE06_gap_on_its_mesh_eV": 0.91, "barrier_range_over_the_middle_atoms_eV": 0.42, "barrier_definition": "The bulk's HSE06 conduction edge, lined up on the electrostatic potential at the slab's middle atoms, less the slab's r²SCAN+rVV10 Fermi level. The range is the span of those atoms' line-ups. That span is between single sites of a thin, relaxed slab, and isn't the mean's error. In 173 test designs the innermost atoms alone moved the mean by at most about 0.25 eV.", "bulk_HSE06_and_r2SCAN_edges_seconds_on_16_CPUs": 4, "crystals": ["ScN is indexed in Fm-3m, with a = 4.489 Å, as DFT relaxed it. It started from the Crystallography Open Database's entry 1539297, which PET-MAD relaxed first.", "CuAu is indexed in P4/mmm, with a = 2.845 Å, c = 3.533 Å, as DFT relaxed it. It started from the Crystallography Open Database's entry 9004223, which PET-MAD relaxed first."], "structure_relaxed_by_PET_MAD": {"cell_angstrom": [[3.174, 3.174, 0.0], [-6.349, 6.349, 0.0], [0.0, 0.0, 26.81]], "elements": ["Sc", "Sc", "Sc", "Sc", "N", "N", "N", "N", "Sc", "Sc", "Sc", "Sc", "N", "N", "N", "N", "Sc", "Sc", "Sc", "Sc", "N", "N", "N", "N", "Sc", "Sc", "Sc", "Sc", "N", "N", "N", "N", "Cu", "Cu", "Cu", "Au", "Au", "Au", "Cu", "Cu", "Cu", "Au", "Au", "Au", "Cu", "Cu", "Cu", "Au", "Au", "Au", "Cu", "Cu", "Cu", "Au", "Au", "Au"], "positions_angstrom": [[-1.587, 4.761, 5.506], [-4.761, 4.761, 5.506], [-4.761, 7.936, 5.506], [-1.587, 1.587, 5.506], [-3.174, 3.175, 5.5], [-3.174, 6.349, 5.5], [-0.0, 0.0, 5.5], [-0.0, 3.175, 5.5], [-3.174, 3.174, 7.69], [-3.174, 6.349, 7.69], [0.0, 0.0, 7.69], [-0.0, 3.174, 7.69], [-1.587, 4.762, 7.69], [-4.762, 4.762, 7.69], [1.587, 1.587, 7.69], [-1.587, 1.587, 7.69], [-1.589, 4.766, 9.934], [-4.761, 4.763, 9.936], [1.59, 1.586, 9.933], [-1.586, 1.589, 9.929], [-3.171, 3.174, 9.946], [-3.174, 6.351, 9.958], [-0.002, 0.005, 9.945], [0.0, 3.177, 9.947], [-3.186, 3.188, 12.157], [-3.176, 6.348, 12.164], [-6.336, 6.338, 12.157], [0.001, 3.177, 12.126], [-1.575, 4.752, 12.175], [-4.757, 4.766, 12.075], [1.576, 1.6, 12.175], [-1.585, 1.59, 12.089], [-1.382, 4.587, 14.205], [-3.157, 6.38, 15.003], [-4.945, 8.149, 14.205], [-0.551, 6.932, 14.962], [-2.605, 8.985, 14.966], [-4.762, 11.121, 14.443], [0.663, 5.699, 16.894], [-1.565, 7.971, 17.081], [-3.84, 10.199, 16.897], [-2.013, 5.16, 16.935], [-4.375, 7.52, 16.938], [-6.351, 9.531, 16.201], [-1.354, 3.952, 19.094], [-3.47, 6.069, 19.094], [-5.586, 8.185, 19.094], [-0.825, 6.598, 19.094], [-2.941, 8.714, 19.094], [-5.057, 10.83, 19.094], [-0.105, 5.201, 21.31], [-2.221, 7.318, 21.31], [-4.337, 9.434, 21.31], [-2.75, 4.672, 21.31], [-4.866, 6.788, 21.31], [-6.982, 8.905, 21.31]]}, "structure_relaxed_by_DFT": {"cell_angstrom": [[3.174, 3.174, 0.0], [-6.349, 6.349, 0.0], [0.0, 0.0, 26.81]], "elements": ["Sc", "Sc", "Sc", "Sc", "N", "N", "N", "N", "Sc", "Sc", "Sc", "Sc", "N", "N", "N", "N", "Sc", "Sc", "Sc", "Sc", "N", "N", "N", "N", "Sc", "Sc", "Sc", "Sc", "N", "N", "N", "N", "Cu", "Cu", "Cu", "Au", "Au", "Au", "Cu", "Cu", "Cu", "Au", "Au", "Au", "Cu", "Cu", "Cu", "Au", "Au", "Au", "Cu", "Cu", "Cu", "Au", "Au", "Au"], "positions_angstrom": [[-1.587, 4.761, 5.506], [-4.761, 4.761, 5.506], [-4.761, 7.936, 5.506], [-1.587, 1.587, 5.506], [-3.174, 3.175, 5.5], [-3.174, 6.349, 5.5], [-0.0, 0.0, 5.5], [-0.0, 3.175, 5.5], [-3.174, 3.174, 7.69], [-3.174, 6.349, 7.69], [0.0, 0.0, 7.69], [0.0, 3.174, 7.69], [-1.587, 4.762, 7.69], [-4.762, 4.762, 7.69], [1.587, 1.587, 7.69], [-1.587, 1.587, 7.69], [-1.588, 4.766, 9.932], [-4.76, 4.763, 9.934], [1.591, 1.588, 9.933], [-1.585, 1.59, 9.933], [-3.169, 3.172, 9.95], [-3.172, 6.351, 9.957], [-0.003, 0.006, 9.95], [0.002, 3.177, 9.958], [-3.189, 3.196, 12.155], [-3.172, 6.352, 12.175], [-6.328, 6.335, 12.156], [0.004, 3.18, 12.14], [-1.574, 4.754, 12.175], [-4.756, 4.768, 12.056], [1.578, 1.602, 12.176], [-1.584, 1.592, 12.102], [-1.421, 4.611, 14.184], [-3.169, 6.362, 14.993], [-4.917, 8.107, 14.184], [-0.566, 6.925, 14.949], [-2.607, 8.966, 14.952], [-4.736, 11.14, 14.366], [0.722, 5.702, 16.825], [-1.477, 8.054, 17.051], [-3.83, 10.253, 16.827], [-1.956, 5.149, 16.856], [-4.382, 7.574, 16.857], [-6.319, 9.56, 16.074], [-1.392, 3.908, 19.006], [-3.508, 6.025, 19.006], [-5.624, 8.141, 19.006], [-0.863, 6.554, 19.006], [-2.979, 8.67, 19.006], [-5.095, 10.786, 19.006], [-0.143, 5.157, 21.222], [-2.259, 7.274, 21.222], [-4.375, 9.39, 21.222], [-2.788, 4.628, 21.222], [-4.904, 6.744, 21.222], [-7.02, 8.861, 21.222]]}, "notes_on_the_results": {"known_limit": "The size of a negative barrier is unsure. Such a value says only that this method finds no barrier, with r²SCAN+rVV10's Fermi level above even HSE06's bulk conduction edge. Electrons can then enter the ceramic and bend its bands over 1 to 3 nm, so the value depends on the depth at which it's read, which here is the middle of a thin slab. On TiO₂ and titanates, and less so on NaTaO₃ and WO₃, a negative value may come more from the line-up than from bending, as it depends on which atoms place the edge. Which atoms place the edge correctly wasn't established.", "warnings": ["With so narrow a gap in HSE06, the slab probably has next to none in r²SCAN, so the barrier means little."]}, "run_times": ["search of a film's placings with PET-MAD (56 atoms): 42 s on 16 vCPUs (Intel Xeon).", "r²SCAN+rVV10 relaxation of a slab, 5 runs (24 to 56 atoms): 36 to 231 s each on 16 vCPUs (AMD EPYC, Intel Xeon).", "r²SCAN+rVV10 levels of a slab (56 atoms): 56 s on 16 vCPUs (Intel Xeon)."]}